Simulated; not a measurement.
{"material": "amorphous Sn₇Se₉₃", "nominal_atomic_percent": {"Se": 93.0, "Sn": 7.0}, "how_its_cells_were_made": "A learned potential (a NEP) cooled 6 melts of about 100 atoms (starting temperature 1200 K) at 0.7 K/ps, under 0.3 GPa, and another, PET-MAD, annealed them. VASP, in r²SCAN+rVV10 without spin, then relaxed each glass's atoms and volume at 0 K. The melts were cooled under a load, which was chosen to bring six trial glasses near their measured densities. So fast a quench leaves more disorder than a real glass has, and the composition may really crystallise or unmix.", "cell": "Number 5 of 6. One cell's values scatter about the glass's.", "atoms_in_the_cell": {"Se": 93, "Sn": 7}, "structure": {"method": "A learned potential's quench, last relaxed in r²SCAN+rVV10 by our DFT code.", "cubic_cell_side_angstrom": 14.632, "positions_angstrom": {"Se": [[12.72, 7.67, 0.21], [12.27, 11.28, 7.92], [11.47, 14.08, 10.9], [12.52, 2.54, 7.74], [3.26, 9.24, 8.82], [13.56, 6.54, 10.92], [10.69, 9.33, 5.74], [2.82, 9.03, 3.44], [5.86, 2.5, 8.05], [4.21, 1.78, 11.47], [1.37, 4.93, 13.86], [11.26, 3.23, 11.15], [1.74, 9.15, 12.03], [5.3, 10.6, 10.34], [2.72, 1.88, 9.71], [3.53, 12.52, 4.25], [7.59, 5.99, 1.72], [9.2, 3.82, 12.01], [4.38, 13.96, 8.4], [2.33, 7.31, 6.21], [5.48, 12.09, 7.44], [4.05, 2.41, 4.52], [13.51, 7.97, 2.4], [0.91, 9.66, 14.19], [13.26, 4.58, 2.23], [1.67, 14.05, 4.42], [3.29, 13.02, 12.98], [6.71, 14.59, 4.94], [2.61, 0.86, 5.91], [12.48, 3.62, 4.24], [10.54, 6.87, 0.58], [8.4, 1.57, 5.34], [4.93, 13.44, 0.02], [7.35, 9.39, 7.01], [3.67, 10.7, 6.95], [0.37, 14.44, 8.39], [7.73, 3.81, 2.69], [6.11, 8.96, 2.81], [0.83, 0.84, 14.24], [4.01, 5.33, 1.62], [10.81, 13.07, 14.39], [0.31, 6.97, 9.08], [6.63, 0.14, 13.6], [11.37, 0.05, 3.43], [9.79, 7.76, 4.18], [9.18, 9.48, 13.26], [8.42, 2.74, 0.75], [10.44, 6.73, 8.73], [5.17, 9.49, 14.29], [10.33, 0.28, 5.56], [13.37, 7.69, 7.49], [14.12, 10.28, 2.42], [2.32, 5.25, 5.13], [0.96, 8.77, 4.98], [11.58, 3.89, 0.75], [8.91, 10.81, 5.91], [6.95, 12.06, 11.37], [0.81, 12.19, 11.2], [8.48, 6.98, 9.97], [6.36, 11.29, 2.91], [8.09, 0.71, 9.89], [0.67, 4.13, 6.46], [14.44, 2.57, 4.97], [8.03, 5.01, 6.68], [12.81, 0.14, 7.67], [2.27, 6.56, 0.69], [13.44, 1.43, 13.16], [11.08, 12.37, 3.14], [9.12, 6.19, 12.11], [5.89, 5.67, 0.17], [0.22, 13.57, 0.79], [0.47, 14.51, 10.73], [9.72, 14.04, 12.45], [3.68, 3.28, 7.95], [10.56, 2.86, 8.87], [12.81, 8.7, 11.44], [11.92, 1.62, 0.29], [5.21, 7.2, 11.01], [2.04, 5.41, 11.67], [9.38, 10.19, 10.14], [2.76, 11.14, 2.5], [9.39, 8.88, 0.98], [6.42, 2.45, 14.13], [11.82, 11.17, 13.52], [8.15, 11.86, 1.49], [7.0, 4.5, 8.71], [6.33, 0.07, 2.69], [8.51, 13.76, 8.21], [13.06, 11.49, 4.09], [4.76, 7.35, 8.69], [6.23, 5.66, 5.29], [4.39, 5.06, 11.51], [4.24, 1.44, 2.52]], "Sn": [[3.83, 10.55, 12.42], [11.61, 9.0, 9.14], [10.42, 12.34, 9.32], [14.32, 11.86, 13.54], [7.31, 7.97, 4.88], [7.19, 10.99, 13.85], [5.73, 14.43, 10.62]]}}, "density": {"method": "The volume that VASP's r²SCAN+rVV10 gave after the learned potential's quench.", "known_error": "It was about 4% under the measured density in 32 chalcogenide glasses and films.", "g_per_cm3": 4.33}, "thermal_conductivity": {"method": "Calculated by the harmonic theory of Allen and Feldman, in r²SCAN+rVV10 without spin, by our plane-wave PAW DFT code. That relaxed the cell's atoms again at its volume, to 0.003 eV/Å, and found its force constants by perturbation theory, at 300 eV and Γ. They were interpolated to 4×4×4 wavevectors, with the long-ranged forces of the Born charges. A mode's diffusivity sums its couplings to the others by the heat flux, and we gave that sum's delta function a Gaussian's standard deviation of 0.33 meV, which is four spacings of the lower half of the modes. The modes have Bose–Einstein statistics, and the structure is frozen at every temperature. Anharmonicity, the long free paths of sound waves, any electrons' heat and a film's interfaces are left out.", "known_error": "It usually reads low, and it failed its check on changes. For about 35 chalcogenide glasses and films at room temperature, it gave a median of about 0.75 of the measured value, and 0.6 to 1.15 for eight in ten. Most bulk selenides read about 0.7, as did Ge₂Sb₂Te₅, the best-measured film, while one laboratory's films and two Te-rich glasses mostly read high. It followed the changes among bulk Ge–Ga–Se glasses, but among like tellurides it did worse than assuming none. Other temperatures are unchecked, and many such glasses soften or crystallise below 600 K.", "at_300_k_w_per_m_k": 0.122, "along_x_y_and_z_at_300_k_w_per_m_k": [0.121, 0.135, 0.11], "by_temperature_w_per_m_k": {"100 K": 0.113, "150 K": 0.118, "200 K": 0.12, "250 K": 0.121, "300 K": 0.122, "400 K": 0.122, "500 K": 0.123, "600 K": 0.123}}, "dielectric_response": {"method": "Perturbation theory in r²SCAN+rVV10 by our DFT code, on one shifted k-point, with the ions' part from the harmonic modes at Γ. One soft mode can dominate that part in a cell.", "known_error": "These weren't checked against measurements, and defect levels in a quenched cell's gap can inflate them. In 99 chalcogenide cells the electronic constant was a median 6% above that of a method in VASP, and the static one 9%.", "electronic_dielectric_constant": 7.91, "static_dielectric_constant": 10.8, "mean_born_charges_e": {"Se": -0.22, "Sn": 2.91}}, "run_times": ["r²SCAN+rVV10 relaxation, perturbation theory with a field and Allen–Feldman sums in our DFT code (100 atoms): 1,229 s on 16 vCPUs (AMD EPYC)."]}